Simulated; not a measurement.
{"formula": "CaNi2Ga3", "space_group": "P6/mmm", "property": "Bader charges", "method": {"name": "r²SCAN, with Bader's analysis of the density", "program": "our DFT code", "known_error": "In our tests on over 100 crystals, our DFT code's and VASP's mean charges of an element differed by 0.01 e in the median, and by about 0.3 e at most, in perchlorates, where our DFT code's match a calculation with all the electrons."}, "notes": ["A Bader charge is not an oxidation state: in a salt it's usually smaller, and in an alloy it also counts how the atoms share the space.", "Our own script averages the atoms' charges, and gives any maximum of the density on a bond between two like atoms of a non-metal or metalloid to those atoms.", "Electrons between the atoms, as in an electride, count as an atom's unless the density has a maximum there."], "values": {"mean_charges_e": {"Ca": 1.37, "Ni": -0.47, "Ga": -0.14}, "mean_basin_volumes_Å3": {"Ca": 13.4, "Ni": 14.9, "Ga": 17.1}}, "structure": {"cell": {"a": 5.301, "c": 3.888}, "sites": [["Ca", "1a", 0, 0, 0], ["Ni", "2c", "1/3", "2/3", 0], ["Ga", "3g", 0.5, 0, 0.5]], "relaxed_in": "r²SCAN", "starting_structure": "a calculated one from the Alexandria database"}, "ground_state": {"method": "r²SCAN", "program": "our DFT code", "energy_above_hull_meV_per_atom": 60, "magnetic_order": "none"}, "notes_on_the_results": {"notes": ["The remaining notes are on the crystal's structure and ground state.", "The crystal lies 60 meV per atom above another structure of this formula, one from the Materials Project in space group Cmcm."]}, "run_times": {"this_property": ["Our DFT code, r²SCAN single point with Bader charges (6 atoms, 1,300 k-points): 22 s on 4 vCPUs (Intel Xeon)."]}}